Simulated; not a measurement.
{"material": "amorphous Sc₀.₉Zr₀.₁O₁.₅₅ on 4H-SiC", "family": "amorphous insulators on GaN and silicon carbide", "design": {"channel": "4H-SiC", "host": "Sc", "guest": "Zr", "share": 0.1, "nitrogen": 0}, "what": "one periodic stack of amorphous Sc₀.₉Zr₀.₁O₁.₅₅ and 4H-SiC(0001), with two interfaces", "formula": "Sc36Zr4C120H24O74Si120", "method": "Quenched from the melt with the learned potential PET-MAD, and partly relaxed in r²SCAN with the channel's inner planes held. The barriers use this stack's line-up, HSE06 edges for the channel, and dielectric-dependent PBE0 edges for the vibrating glass. The channel is two mirrored halves, whose backs are capped with hydrogen and face each other across a gap.", "check_against_measurements": {"summary": "Barriers for holes were compared with 18 photoemission values from three groups, mostly of simple oxides on GaN. A change of insulator within one group's values was 0.63 eV off, against 1.03 eV for predicting no change, but among the metal oxides alone it was hardly better than predicting no change. Barriers for electrons failed the same check (1.6 eV off, no better than no change), and oxynitrides, the interface's own dipole and the other properties are unchecked.", "properties": {"barrier for holes": {"bar": "missed, with an error in a change of 0.63 eV, where 0.5 was allowed and predicting no change gives 1.03", "least_change_taken_as_resolved": "0.65 eV"}}, "failed": {"barrier for electrons": "an error in a change of 1.63 eV, against a bar of 0.50 and 1.60 for predicting no change"}}, "known_limit": "Against 12 measured cases on GaN and SiC, ten of this method's conduction edges were within about 0.8 eV, as often high as low. MgO's was about 3 eV too low, and that of an oxide of Al and Ti 1.5 eV too high. So a change in the barrier for electrons between insulators was no better than predicting none.", "caveats": ["By our own rule, a cell is partly crystallised if its cations' strongest Bragg peak is over half a perfect crystal's. Glassy ones have 0.15 to 0.4 of it, and some lie between.", "The hybrid's gaps of these glasses can miss those of real films by about 2 eV either way. Silica's is 9.9 eV against a measured 8.9 (Afanas'ev and Stesmans, 2000), and MgO's barriers on GaN are 2.3 eV for holes and 0.1 for electrons, against a measured 1.2 and 2.8 (Supardan and colleagues, 2019)."], "quench_ps": 13.8, "partly_crystallised": false, "strongest_bragg_peak_of_the_cations": 0.362, "barriers_ev": {"electrons": 0.439, "holes": 2.248}, "r2scan_gap_at_one_k_point_ev": 2.839, "largest_force_left_ev_angstrom": 0.062, "structure_from_learned_potential": {"lattice_angstrom": [[9.228, 5.328, 0.0], [-9.228, 5.328, 0.0], [0.0, 0.0, 46.173]], "sites_fractional": [["Si", 0.9992, 0.5041, 0.5942], ["Si", 0.1659, 0.8378, 0.5933], ["Si", 0.9991, 0.0035, 0.5938], ["Si", 0.1662, 0.3363, 0.5943], ["Si", 0.3321, 0.6703, 0.5939], ["Si", 0.3352, 0.1722, 0.5934], ["Si", 0.4979, 0.5038, 0.593], ["Si", 0.6681, 0.8386, 0.5937], ["Si", 0.4996, 0.0027, 0.593], ["Si", 0.6666, 0.3377, 0.5945], ["Si", 0.8318, 0.6705, 0.5936], ["Si", 0.8329, 0.1735, 0.5944], ["C", 0.1651, 0.6701, 0.5802], ["C", 0.3332, 0.0025, 0.5799], ["C", 0.166, 0.1693, 0.5802], ["C", 0.3315, 0.5035, 0.5799], ["C", 0.5003, 0.8357, 0.5802], ["C", 0.5015, 0.3376, 0.5798], ["C", 0.6672, 0.6717, 0.58], ["C", 0.8337, 0.0061, 0.5804], ["C", 0.6659, 0.1705, 0.5804], ["C", 0.8333, 0.504, 0.5805], ["C", 0.9987, 0.836, 0.5801], ["C", 0.999, 0.3375, 0.5805], ["Si", 0.1661, 0.6669, 0.5392], ["Si", 0.3332, 0.0003, 0.539], ["Si", 0.1664, 0.1672, 0.5393], ["Si", 0.3328, 0.5005, 0.5392], ["Si", 0.5, 0.8334, 0.5391], ["Si", 0.5004, 0.3339, 0.5391], ["Si", 0.6669, 0.6677, 0.5391], ["Si", 0.8335, 0.0014, 0.5393], ["Si", 0.6665, 0.1675, 0.5392], ["Si", 0.8333, 0.5006, 0.5393], ["Si", 0.9997, 0.8336, 0.5391], ["Si", 0.9997, 0.334, 0.5394], ["C", 0.1667, 0.5, 0.5255], ["C", 0.3333, 0.8333, 0.5255], ["C", 0.1667, 1.0, 0.5255], ["C", 0.3333, 0.3333, 0.5255], ["C", 0.5, 0.6667, 0.5255], ["C", 0.5, 0.1667, 0.5255], ["C", 0.6667, 0.5, 0.5255], ["C", 0.8333, 0.8333, 0.5255], ["C", 0.6667, 1.0, 0.5255], ["C", 0.8333, 0.3333, 0.5255], ["C", 0.0, 0.6667, 0.5255], ["C", 0.0, 0.1667, 0.5255], ["Si", 0.1667, 0.5, 0.4845], ["Si", 0.3333, 0.8333, 0.4845], ["Si", 0.1667, 1.0, 0.4845], ["Si", 0.3333, 0.3333, 0.4845], ["Si", 0.5, 0.6667, 0.4845], ["Si", 0.5, 0.1667, 0.4845], ["Si", 0.6667, 0.5, 0.4845], ["Si", 0.8333, 0.8333, 0.4845], ["Si", 0.6667, 1.0, 0.4845], ["Si", 0.8333, 0.3333, 0.4845], ["Si", 0.0, 0.6667, 0.4845], ["Si", 0.0, 0.1667, 0.4845], ["C", 0.1667, 0.6667, 0.4708], ["C", 0.3333, 0.0, 0.4708], ["C", 0.1667, 0.1667, 0.4708], ["C", 0.3333, 0.5, 0.4708], ["C", 0.5, 0.8333, 0.4708], ["C", 0.5, 0.3333, 0.4708], ["C", 0.6667, 0.6667, 0.4708], ["C", 0.8333, 0.0, 0.4708], ["C", 0.6667, 0.1667, 0.4708], ["C", 0.8333, 0.5, 0.4708], ["C", 0.0, 0.8333, 0.4708], ["C", 0.0, 0.3333, 0.4708], ["Si", 0.1667, 0.6667, 0.4299], ["Si", 0.3333, 0.0, 0.4299], ["Si", 0.1667, 0.1667, 0.4299], ["Si", 0.3333, 0.5, 0.4299], ["Si", 0.5, 0.8333, 0.4299], ["Si", 0.5, 0.3333, 0.4299], ["Si", 0.6667, 0.6667, 0.4299], ["Si", 0.8333, 0.0, 0.4299], ["Si", 0.6667, 0.1667, 0.4299], ["Si", 0.8333, 0.5, 0.4299], ["Si", 0.0, 0.8333, 0.4299], ["Si", 0.0, 0.3333, 0.4299], ["C", 1.0, 0.5, 0.4164], ["C", 0.1667, 0.8333, 0.4164], ["C", 0.0, 0.0, 0.4164], ["C", 0.1667, 0.3333, 0.4164], ["C", 0.3333, 0.6667, 0.4164], ["C", 0.3333, 0.1667, 0.4164], ["C", 0.5, 0.5, 0.4164], ["C", 0.6667, 0.8333, 0.4164], ["C", 0.5, 1.0, 0.4164], ["C", 0.6667, 0.3333, 0.4164], ["C", 0.8333, 0.6667, 0.4164], ["C", 0.8333, 0.1667, 0.4164], ["Si", 1.0, 0.5, 0.3754], ["Si", 0.1667, 0.8333, 0.3754], ["Si", 0.0, 0.0, 0.3754], ["Si", 0.1667, 0.3333, 0.3754], ["Si", 0.3333, 0.6667, 0.3754], ["Si", 0.3333, 0.1667, 0.3754], ["Si", 0.5, 0.5, 0.3754], ["Si", 0.6667, 0.8333, 0.3754], ["Si", 0.5, 1.0, 0.3754], ["Si", 0.6667, 0.3333, 0.3754], ["Si", 0.8333, 0.6667, 0.3754], ["Si", 0.8333, 0.1667, 0.3754], ["C", 0.1667, 0.6667, 0.3617], ["C", 0.3333, 0.0, 0.3617], ["C", 0.1667, 0.1667, 0.3617], ["C", 0.3333, 0.5, 0.3617], ["C", 0.5, 0.8333, 0.3617], ["C", 0.5, 0.3333, 0.3617], ["C", 0.6667, 0.6667, 0.3617], ["C", 0.8333, 0.0, 0.3617], ["C", 0.6667, 0.1667, 0.3617], ["C", 0.8333, 0.5, 0.3617], ["C", 0.0, 0.8333, 0.3617], ["C", 0.0, 0.3333, 0.3617], ["H", 0.1667, 0.6667, 0.3386], ["H", 0.3333, 0.0, 0.3386], ["H", 0.1667, 0.1667, 0.3386], ["H", 0.3333, 0.5, 0.3386], ["H", 0.5, 0.8333, 0.3386], ["H", 0.5, 0.3333, 0.3386], ["H", 0.6667, 0.6667, 0.3386], ["H", 0.8333, 0.0, 0.3386], ["H", 0.6667, 0.1667, 0.3386], ["H", 0.8333, 0.5, 0.3386], ["H", 0.0, 0.8333, 0.3386], ["H", 0.0, 0.3333, 0.3386], ["Si", 0.9995, 0.5003, 0.9994], ["Si", 0.1702, 0.831, 0.001], ["Si", 0.0051, 0.0, 0.0014], ["Si", 0.1669, 0.3407, 0.0011], ["Si", 0.3386, 0.6697, 0.9986], ["Si", 0.3348, 0.1707, 0.9997], ["Si", 0.5001, 0.5007, 0.9993], ["Si", 0.6739, 0.8391, 0.9986], ["Si", 0.4984, 0.0027, 0.9971], ["Si", 0.666, 0.3318, 0.9999], ["Si", 0.8359, 0.6665, 0.9998], ["Si", 0.8355, 0.1687, 0.0003], ["C", 0.1691, 0.6641, 0.0134], ["C", 0.3342, 0.0025, 0.0131], ["C", 0.1687, 0.1713, 0.0134], ["C", 0.3366, 0.5039, 0.0139], ["C", 0.5045, 0.8382, 0.0118], ["C", 0.5013, 0.3354, 0.0135], ["C", 0.6685, 0.6688, 0.0123], ["C", 0.8374, 0.002, 0.0137], ["C", 0.6659, 0.1652, 0.0127], ["C", 0.8334, 0.4995, 0.0134], ["C", 0.0025, 0.8321, 0.014], ["C", 0.9991, 0.3357, 0.0141], ["Si", 0.1671, 0.6657, 0.0544], ["Si", 0.334, 0.0007, 0.0542], ["Si", 0.1673, 0.1676, 0.0545], ["Si", 0.3342, 0.5011, 0.0545], ["Si", 0.5009, 0.8346, 0.0536], ["Si", 0.5002, 0.3338, 0.0544], ["Si", 0.6667, 0.667, 0.0539], ["Si", 0.8335, 0.0, 0.0545], ["Si", 0.6659, 0.1658, 0.054], ["Si", 0.8333, 0.4998, 0.0544], ["Si", 0.0003, 0.8328, 0.0548], ["Si", 0.9996, 0.334, 0.0547], ["C", 0.1667, 0.5, 0.068], ["C", 0.3333, 0.8333, 0.068], ["C", 0.1667, 1.0, 0.068], ["C", 0.3333, 0.3333, 0.068], ["C", 0.5, 0.6667, 0.068], ["C", 0.5, 0.1667, 0.068], ["C", 0.6667, 0.5, 0.068], ["C", 0.8333, 0.8333, 0.068], ["C", 0.6667, 1.0, 0.068], ["C", 0.8333, 0.3333, 0.068], ["C", 0.0, 0.6667, 0.068], ["C", 0.0, 0.1667, 0.068], ["Si", 0.1667, 0.5, 0.1091], ["Si", 0.3333, 0.8333, 0.1091], ["Si", 0.1667, 1.0, 0.1091], ["Si", 0.3333, 0.3333, 0.1091], ["Si", 0.5, 0.6667, 0.1091], ["Si", 0.5, 0.1667, 0.1091], ["Si", 0.6667, 0.5, 0.1091], ["Si", 0.8333, 0.8333, 0.1091], ["Si", 0.6667, 1.0, 0.1091], ["Si", 0.8333, 0.3333, 0.1091], ["Si", 0.0, 0.6667, 0.1091], ["Si", 0.0, 0.1667, 0.1091], ["C", 0.1667, 0.6667, 0.1227], ["C", 0.3333, 0.0, 0.1227], ["C", 0.1667, 0.1667, 0.1227], ["C", 0.3333, 0.5, 0.1227], ["C", 0.5, 0.8333, 0.1227], ["C", 0.5, 0.3333, 0.1227], ["C", 0.6667, 0.6667, 0.1227], ["C", 0.8333, 0.0, 0.1227], ["C", 0.6667, 0.1667, 0.1227], ["C", 0.8333, 0.5, 0.1227], ["C", 0.0, 0.8333, 0.1227], ["C", 0.0, 0.3333, 0.1227], ["Si", 0.1667, 0.6667, 0.1636], ["Si", 0.3333, 0.0, 0.1636], ["Si", 0.1667, 0.1667, 0.1636], ["Si", 0.3333, 0.5, 0.1636], ["Si", 0.5, 0.8333, 0.1636], ["Si", 0.5, 0.3333, 0.1636], ["Si", 0.6667, 0.6667, 0.1636], ["Si", 0.8333, 0.0, 0.1636], ["Si", 0.6667, 0.1667, 0.1636], ["Si", 0.8333, 0.5, 0.1636], ["Si", 0.0, 0.8333, 0.1636], ["Si", 0.0, 0.3333, 0.1636], ["C", 1.0, 0.5, 0.1771], ["C", 0.1667, 0.8333, 0.1771], ["C", 0.0, 0.0, 0.1771], ["C", 0.1667, 0.3333, 0.1771], ["C", 0.3333, 0.6667, 0.1771], ["C", 0.3333, 0.1667, 0.1771], ["C", 0.5, 0.5, 0.1771], ["C", 0.6667, 0.8333, 0.1771], ["C", 0.5, 1.0, 0.1771], ["C", 0.6667, 0.3333, 0.1771], ["C", 0.8333, 0.6667, 0.1771], ["C", 0.8333, 0.1667, 0.1771], ["Si", 1.0, 0.5, 0.2181], ["Si", 0.1667, 0.8333, 0.2181], ["Si", 0.0, 0.0, 0.2181], ["Si", 0.1667, 0.3333, 0.2181], ["Si", 0.3333, 0.6667, 0.2181], ["Si", 0.3333, 0.1667, 0.2181], ["Si", 0.5, 0.5, 0.2181], ["Si", 0.6667, 0.8333, 0.2181], ["Si", 0.5, 1.0, 0.2181], ["Si", 0.6667, 0.3333, 0.2181], ["Si", 0.8333, 0.6667, 0.2181], ["Si", 0.8333, 0.1667, 0.2181], ["C", 0.1667, 0.6667, 0.2318], ["C", 0.3333, 0.0, 0.2318], ["C", 0.1667, 0.1667, 0.2318], ["C", 0.3333, 0.5, 0.2318], ["C", 0.5, 0.8333, 0.2318], ["C", 0.5, 0.3333, 0.2318], ["C", 0.6667, 0.6667, 0.2318], ["C", 0.8333, 0.0, 0.2318], ["C", 0.6667, 0.1667, 0.2318], ["C", 0.8333, 0.5, 0.2318], ["C", 0.0, 0.8333, 0.2318], ["C", 0.0, 0.3333, 0.2318], ["H", 0.1667, 0.6667, 0.255], ["H", 0.3333, 0.0, 0.255], ["H", 0.1667, 0.1667, 0.255], ["H", 0.3333, 0.5, 0.255], ["H", 0.5, 0.8333, 0.255], ["H", 0.5, 0.3333, 0.255], ["H", 0.6667, 0.6667, 0.255], ["H", 0.8333, 0.0, 0.255], ["H", 0.6667, 0.1667, 0.255], ["H", 0.8333, 0.5, 0.255], ["H", 0.0, 0.8333, 0.255], ["H", 0.0, 0.3333, 0.255], ["Sc", 0.0877, 0.4436, 0.9312], ["Sc", 0.0726, 0.2132, 0.7698], ["O", 0.679, 0.3507, 0.6301], ["O", 0.0104, 0.8557, 0.6791], ["Sc", 0.4917, 0.1836, 0.934], ["O", 0.5029, 0.5089, 0.6277], ["O", 0.34, 0.5181, 0.6835], ["O", 0.3431, 0.1186, 0.7346], ["Sc", 0.5362, 0.6784, 0.937], ["Sc", 0.9973, 0.678, 0.6579], ["Sc", 0.1587, 0.0593, 0.8912], ["O", 0.3687, 0.4994, 0.9125], ["Zr", 0.6669, 0.0111, 0.6571], ["Sc", 0.2606, 0.3304, 0.8267], ["Sc", 0.4452, 0.3056, 0.7581], ["O", 0.605, 0.3689, 0.8559], ["O", 0.3184, 0.6362, 0.7343], ["O", 0.964, 0.9286, 0.9119], ["Sc", 0.4975, 0.1659, 0.7019], ["O", 0.452, 0.3592, 0.7991], ["O", 0.1732, 0.15, 0.6897], ["O", 0.6926, 0.8494, 0.9624], ["O", 0.8467, 0.6635, 0.9643], ["O", 0.7943, 0.4601, 0.7924], ["Sc", 0.186, 0.4972, 0.6554], ["O", 0.5531, 0.11, 0.8995], ["O", 0.632, 0.3208, 0.7382], ["O", 0.764, 0.1684, 0.8587], ["O", 0.0677, 0.2237, 0.919], ["O", 0.4792, 0.0062, 0.9614], ["O", 0.4833, 0.8085, 0.9113], ["O", 0.2252, 0.9388, 0.9149], ["Sc", 0.5883, 0.7217, 0.8299], ["O", 0.0222, 0.4065, 0.686], ["O", 0.7445, 0.6721, 0.8409], ["O", 0.5049, 0.5101, 0.7351], ["O", 0.5014, 0.994, 0.6288], ["O", 0.4875, 0.4988, 0.9636], ["O", 0.1898, 0.4044, 0.7944], ["Sc", 0.705, 0.7735, 0.7665], ["O", 0.4983, 0.853, 0.6802], ["Sc", 0.6911, 0.5299, 0.7155], ["Sc", 0.32, 0.3463, 0.7024], ["Sc", 0.8021, 0.3315, 0.7616], ["O", 0.5077, 0.3485, 0.6882], ["O", 0.0329, 0.8072, 0.7969], ["O", 0.6678, 0.6616, 0.684], ["Sc", 0.8396, 0.0415, 0.7229], ["O", 0.7835, 0.885, 0.8036], ["O", 0.9981, 0.5079, 0.6306], ["Zr", 0.8869, 0.0434, 0.9387], ["Sc", 0.3209, 0.8229, 0.9341], ["O", 0.6386, 0.3865, 0.9128], ["O", 0.8185, 0.995, 0.6805], ["Sc", 0.9477, 0.2146, 0.8801], ["O", 0.7945, 0.0245, 0.9003], ["O", 0.5242, 0.6587, 0.7893], ["O", 0.9748, 0.4961, 0.7471], ["Sc", 0.8471, 0.7516, 0.8835], ["Zr", 0.9807, 0.9266, 0.8183], ["Sc", 0.828, 0.8371, 0.6586], ["Sc", 0.5121, 0.4457, 0.887], ["O", 0.9891, 0.4943, 0.9633], ["O", 0.9204, 0.6583, 0.9097], ["O", 0.3538, 0.2396, 0.9054], ["O", 0.5005, 0.8095, 0.8538], ["O", 0.6788, 0.1717, 0.6839], ["O", 0.8287, 0.6724, 0.6302], ["O", 0.8206, 0.1804, 0.6303], ["Sc", 0.364, 0.6425, 0.8831], ["O", 0.6624, 0.86, 0.7332], ["O", 0.1735, 0.8162, 0.9659], ["O", 0.3168, 0.0018, 0.682], ["O", 0.1227, 0.2289, 0.8596], ["O", 0.1624, 0.3421, 0.6292], ["O", 0.9991, 0.0168, 0.7403], ["Sc", 0.3489, 0.527, 0.7652], ["O", 0.6446, 0.6601, 0.9009], ["O", 0.9945, 0.9917, 0.6293], ["O", 0.8198, 0.5149, 0.68], ["O", 0.6606, 0.3253, 0.9645], ["Sc", 0.6279, 0.4835, 0.6536], ["O", 0.7973, 0.6671, 0.7484], ["Sc", 0.0297, 0.8254, 0.9389], ["O", 0.1192, 0.1264, 0.8031], ["Sc", 0.5006, 0.6958, 0.7046], ["O", 0.8778, 0.1902, 0.7546], ["O", 0.3403, 0.187, 0.964], ["O", 0.6828, 0.8554, 0.6296], ["Sc", 0.1281, 0.5932, 0.7169], ["O", 0.0098, 0.9897, 0.9658], ["Sc", 0.7076, 0.2948, 0.8812], ["Sc", 0.1782, 0.0478, 0.6538], ["O", 0.1671, 0.361, 0.966], ["O", 0.2015, 0.6264, 0.9083], ["Sc", 0.6101, 0.9783, 0.8812], ["O", 0.0282, 0.915, 0.8593], ["O", 0.1642, 0.8432, 0.6296], ["O", 0.3358, 0.1711, 0.6282], ["O", 0.2527, 0.3167, 0.7457], ["Sc", 0.2968, 0.3259, 0.9394], ["Sc", 0.8452, 0.3488, 0.6622], ["Sc", 0.3338, 0.8484, 0.6566], ["O", 0.3515, 0.6801, 0.963], ["Sc", 0.9629, 0.663, 0.7665], ["O", 0.845, 0.1664, 0.965], ["Sc", 0.8162, 0.4905, 0.9378], ["Sc", 0.6536, 0.4702, 0.8195], ["O", 0.3216, 0.6774, 0.6291], ["Zr", 0.1415, 0.9701, 0.718], ["O", 0.1694, 0.6835, 0.6768], ["O", 0.4206, 0.5158, 0.8511], ["O", 0.1072, 0.7767, 0.7324], ["O", 0.9068, 0.3631, 0.9048]]}, "structure_after_r2scan": {"lattice_angstrom": [[9.228, 5.328, 0.0], [-9.228, 5.328, 0.0], [0.0, 0.0, 46.173]], "sites_fractional": [["Si", 0.9984, 0.5005, 0.5938], ["Si", 0.1653, 0.8346, 0.5931], ["Si", 0.9983, 1.0, 0.5938], ["Si", 0.1651, 0.3326, 0.594], ["Si", 0.3313, 0.6667, 0.5936], ["Si", 0.3344, 0.1692, 0.5935], ["Si", 0.497, 0.5008, 0.593], ["Si", 0.6674, 0.8351, 0.5935], ["Si", 0.4989, 0.9994, 0.5931], ["Si", 0.6657, 0.3344, 0.5942], ["Si", 0.8308, 0.6668, 0.5934], ["Si", 0.8319, 0.1696, 0.5941], ["C", 0.1646, 0.6673, 0.5802], ["C", 0.3328, 0.0002, 0.5801], ["C", 0.1653, 0.1662, 0.5802], ["C", 0.3309, 0.5004, 0.5799], ["C", 0.4997, 0.8329, 0.5802], ["C", 0.5004, 0.3348, 0.5799], ["C", 0.6663, 0.6686, 0.58], ["C", 0.8332, 0.003, 0.5805], ["C", 0.6649, 0.1674, 0.5804], ["C", 0.8325, 0.501, 0.5804], ["C", 0.9981, 0.8331, 0.5801], ["C", 0.9982, 0.3342, 0.5804], ["Si", 0.166, 0.6665, 0.5391], ["Si", 0.3332, 0.9999, 0.5391], ["Si", 0.1663, 0.1666, 0.5393], ["Si", 0.3327, 0.4999, 0.5391], ["Si", 0.5, 0.8328, 0.5391], ["Si", 0.5001, 0.3333, 0.5392], ["Si", 0.6667, 0.6671, 0.5391], ["Si", 0.8335, 0.0009, 0.5393], ["Si", 0.6662, 0.1669, 0.5392], ["Si", 0.8332, 0.5002, 0.5392], ["Si", 0.9996, 0.833, 0.5391], ["Si", 0.9995, 0.3333, 0.5393], ["C", 0.1667, 0.5, 0.5255], ["C", 0.3333, 0.8333, 0.5255], ["C", 0.1667, 1.0, 0.5255], ["C", 0.3333, 0.3333, 0.5255], ["C", 0.5, 0.6667, 0.5255], ["C", 0.5, 0.1667, 0.5255], ["C", 0.6667, 0.5, 0.5255], ["C", 0.8333, 0.8333, 0.5255], ["C", 0.6667, 1.0, 0.5255], ["C", 0.8333, 0.3333, 0.5255], ["C", 0.0, 0.6667, 0.5255], ["C", 0.0, 0.1667, 0.5255], ["Si", 0.1667, 0.5, 0.4845], ["Si", 0.3333, 0.8333, 0.4845], ["Si", 0.1667, 1.0, 0.4845], ["Si", 0.3333, 0.3333, 0.4845], ["Si", 0.5, 0.6667, 0.4845], ["Si", 0.5, 0.1667, 0.4845], ["Si", 0.6667, 0.5, 0.4845], ["Si", 0.8333, 0.8333, 0.4845], ["Si", 0.6667, 1.0, 0.4845], ["Si", 0.8333, 0.3333, 0.4845], ["Si", 0.0, 0.6667, 0.4845], ["Si", 0.0, 0.1667, 0.4845], ["C", 0.1667, 0.6667, 0.4708], ["C", 0.3333, 0.0, 0.4708], ["C", 0.1667, 0.1667, 0.4708], ["C", 0.3333, 0.5, 0.4708], ["C", 0.5, 0.8333, 0.4708], ["C", 0.5, 0.3333, 0.4708], ["C", 0.6667, 0.6667, 0.4708], ["C", 0.8333, 0.0, 0.4708], ["C", 0.6667, 0.1667, 0.4708], ["C", 0.8333, 0.5, 0.4708], ["C", 0.0, 0.8333, 0.4708], ["C", 0.0, 0.3333, 0.4708], ["Si", 0.1667, 0.6667, 0.4299], ["Si", 0.3333, 0.0, 0.4299], ["Si", 0.1667, 0.1667, 0.4299], ["Si", 0.3333, 0.5, 0.4299], ["Si", 0.5, 0.8333, 0.4299], ["Si", 0.5, 0.3333, 0.4299], ["Si", 0.6667, 0.6667, 0.4299], ["Si", 0.8333, 0.0, 0.4299], ["Si", 0.6667, 0.1667, 0.4299], ["Si", 0.8333, 0.5, 0.4299], ["Si", 0.0, 0.8333, 0.4299], ["Si", 0.0, 0.3333, 0.4299], ["C", 1.0, 0.5, 0.4164], ["C", 0.1667, 0.8333, 0.4164], ["C", 0.0, 0.0, 0.4164], ["C", 0.1667, 0.3333, 0.4164], ["C", 0.3333, 0.6667, 0.4164], ["C", 0.3333, 0.1667, 0.4164], ["C", 0.5, 0.5, 0.4164], ["C", 0.6667, 0.8333, 0.4164], ["C", 0.5, 1.0, 0.4164], ["C", 0.6667, 0.3333, 0.4164], ["C", 0.8333, 0.6667, 0.4164], ["C", 0.8333, 0.1667, 0.4164], ["Si", 1.0, 0.5, 0.3754], ["Si", 0.1667, 0.8333, 0.3754], ["Si", 0.0, 0.0, 0.3754], ["Si", 0.1667, 0.3333, 0.3754], ["Si", 0.3333, 0.6667, 0.3754], ["Si", 0.3333, 0.1667, 0.3754], ["Si", 0.5, 0.5, 0.3754], ["Si", 0.6667, 0.8333, 0.3754], ["Si", 0.5, 1.0, 0.3754], ["Si", 0.6667, 0.3333, 0.3754], ["Si", 0.8333, 0.6667, 0.3754], ["Si", 0.8333, 0.1667, 0.3754], ["C", 0.1667, 0.6667, 0.3617], ["C", 0.3333, 0.0, 0.3617], ["C", 0.1667, 0.1667, 0.3617], ["C", 0.3333, 0.5, 0.3617], ["C", 0.5, 0.8333, 0.3617], ["C", 0.5, 0.3333, 0.3617], ["C", 0.6667, 0.6667, 0.3617], ["C", 0.8333, 0.0, 0.3617], ["C", 0.6667, 0.1667, 0.3617], ["C", 0.8333, 0.5, 0.3617], ["C", 0.0, 0.8333, 0.3617], ["C", 0.0, 0.3333, 0.3617], ["H", 0.1667, 0.6667, 0.3386], ["H", 0.3333, 0.0, 0.3386], ["H", 0.1667, 0.1667, 0.3386], ["H", 0.3333, 0.5, 0.3386], ["H", 0.5, 0.8333, 0.3386], ["H", 0.5, 0.3333, 0.3386], ["H", 0.6667, 0.6667, 0.3386], ["H", 0.8333, 0.0, 0.3386], ["H", 0.6667, 0.1667, 0.3386], ["H", 0.8333, 0.5, 0.3386], ["H", 0.0, 0.8333, 0.3386], ["H", 0.0, 0.3333, 0.3386], ["Si", 0.9981, 0.4973, 0.9995], ["Si", 0.1692, 0.8282, 0.0012], ["Si", 0.004, 0.9974, 0.0014], ["Si", 0.166, 0.3377, 0.0012], ["Si", 0.3376, 0.6666, 0.999], ["Si", 0.3337, 0.1673, 1.0], ["Si", 0.4984, 0.497, 0.9996], ["Si", 0.6719, 0.8358, 0.9988], ["Si", 0.4971, 0.9993, 0.9974], ["Si", 0.6643, 0.3286, 0.0003], ["Si", 0.8341, 0.6639, 0.0001], ["Si", 0.8351, 0.1662, 0.0001], ["C", 0.168, 0.6616, 0.0134], ["C", 0.3332, 0.9998, 0.0132], ["C", 0.1676, 0.1686, 0.0133], ["C", 0.3354, 0.5009, 0.0139], ["C", 0.5033, 0.8355, 0.012], ["C", 0.5002, 0.3324, 0.0137], ["C", 0.6669, 0.6661, 0.0124], ["C", 0.8364, 0.9995, 0.0135], ["C", 0.6656, 0.1627, 0.0127], ["C", 0.8322, 0.4971, 0.0134], ["C", 0.0016, 0.8299, 0.014], ["C", 0.9983, 0.3331, 0.014], ["Si", 0.1669, 0.665, 0.0543], ["Si", 0.3337, 0.0002, 0.0542], ["Si", 0.167, 0.1672, 0.0545], ["Si", 0.3339, 0.5006, 0.0545], ["Si", 0.5008, 0.8341, 0.0536], ["Si", 0.4999, 0.3333, 0.0545], ["Si", 0.6663, 0.6665, 0.054], ["Si", 0.8334, 0.9997, 0.0545], ["Si", 0.666, 0.1653, 0.054], ["Si", 0.8331, 0.4993, 0.0544], ["Si", 0.0001, 0.8324, 0.0547], ["Si", 0.9995, 0.3335, 0.0547], ["C", 0.1667, 0.5, 0.068], ["C", 0.3333, 0.8333, 0.068], ["C", 0.1667, 1.0, 0.068], ["C", 0.3333, 0.3333, 0.068], ["C", 0.5, 0.6667, 0.068], ["C", 0.5, 0.1667, 0.068], ["C", 0.6667, 0.5, 0.068], ["C", 0.8333, 0.8333, 0.068], ["C", 0.6667, 1.0, 0.068], ["C", 0.8333, 0.3333, 0.068], ["C", 0.0, 0.6667, 0.068], ["C", 0.0, 0.1667, 0.068], ["Si", 0.1667, 0.5, 0.1091], ["Si", 0.3333, 0.8333, 0.1091], ["Si", 0.1667, 1.0, 0.1091], ["Si", 0.3333, 0.3333, 0.1091], ["Si", 0.5, 0.6667, 0.1091], ["Si", 0.5, 0.1667, 0.1091], ["Si", 0.6667, 0.5, 0.1091], ["Si", 0.8333, 0.8333, 0.1091], ["Si", 0.6667, 1.0, 0.1091], ["Si", 0.8333, 0.3333, 0.1091], ["Si", 0.0, 0.6667, 0.1091], ["Si", 0.0, 0.1667, 0.1091], ["C", 0.1667, 0.6667, 0.1227], ["C", 0.3333, 0.0, 0.1227], ["C", 0.1667, 0.1667, 0.1227], ["C", 0.3333, 0.5, 0.1227], ["C", 0.5, 0.8333, 0.1227], ["C", 0.5, 0.3333, 0.1227], ["C", 0.6667, 0.6667, 0.1227], ["C", 0.8333, 0.0, 0.1227], ["C", 0.6667, 0.1667, 0.1227], ["C", 0.8333, 0.5, 0.1227], ["C", 0.0, 0.8333, 0.1227], ["C", 0.0, 0.3333, 0.1227], ["Si", 0.1667, 0.6667, 0.1636], ["Si", 0.3333, 0.0, 0.1636], ["Si", 0.1667, 0.1667, 0.1636], ["Si", 0.3333, 0.5, 0.1636], ["Si", 0.5, 0.8333, 0.1636], ["Si", 0.5, 0.3333, 0.1636], ["Si", 0.6667, 0.6667, 0.1636], ["Si", 0.8333, 0.0, 0.1636], ["Si", 0.6667, 0.1667, 0.1636], ["Si", 0.8333, 0.5, 0.1636], ["Si", 0.0, 0.8333, 0.1636], ["Si", 0.0, 0.3333, 0.1636], ["C", 1.0, 0.5, 0.1771], ["C", 0.1667, 0.8333, 0.1771], ["C", 0.0, 0.0, 0.1771], ["C", 0.1667, 0.3333, 0.1771], ["C", 0.3333, 0.6667, 0.1771], ["C", 0.3333, 0.1667, 0.1771], ["C", 0.5, 0.5, 0.1771], ["C", 0.6667, 0.8333, 0.1771], ["C", 0.5, 1.0, 0.1771], ["C", 0.6667, 0.3333, 0.1771], ["C", 0.8333, 0.6667, 0.1771], ["C", 0.8333, 0.1667, 0.1771], ["Si", 1.0, 0.5, 0.2181], ["Si", 0.1667, 0.8333, 0.2181], ["Si", 0.0, 0.0, 0.2181], ["Si", 0.1667, 0.3333, 0.2181], ["Si", 0.3333, 0.6667, 0.2181], ["Si", 0.3333, 0.1667, 0.2181], ["Si", 0.5, 0.5, 0.2181], ["Si", 0.6667, 0.8333, 0.2181], ["Si", 0.5, 1.0, 0.2181], ["Si", 0.6667, 0.3333, 0.2181], ["Si", 0.8333, 0.6667, 0.2181], ["Si", 0.8333, 0.1667, 0.2181], ["C", 0.1667, 0.6667, 0.2318], ["C", 0.3333, 0.0, 0.2318], ["C", 0.1667, 0.1667, 0.2318], ["C", 0.3333, 0.5, 0.2318], ["C", 0.5, 0.8333, 0.2318], ["C", 0.5, 0.3333, 0.2318], ["C", 0.6667, 0.6667, 0.2318], ["C", 0.8333, 0.0, 0.2318], ["C", 0.6667, 0.1667, 0.2318], ["C", 0.8333, 0.5, 0.2318], ["C", 0.0, 0.8333, 0.2318], ["C", 0.0, 0.3333, 0.2318], ["H", 0.1667, 0.6667, 0.255], ["H", 0.3333, 0.0, 0.255], ["H", 0.1667, 0.1667, 0.255], ["H", 0.3333, 0.5, 0.255], ["H", 0.5, 0.8333, 0.255], ["H", 0.5, 0.3333, 0.255], ["H", 0.6667, 0.6667, 0.255], ["H", 0.8333, 0.0, 0.255], ["H", 0.6667, 0.1667, 0.255], ["H", 0.8333, 0.5, 0.255], ["H", 0.0, 0.8333, 0.255], ["H", 0.0, 0.3333, 0.255], ["Sc", 0.0785, 0.4283, 0.9316], ["Sc", 0.0708, 0.1901, 0.7698], ["O", 0.6771, 0.3456, 0.6299], ["O", 0.0084, 0.8455, 0.679], ["Sc", 0.4901, 0.1748, 0.9346], ["O", 0.5013, 0.5049, 0.6279], ["O", 0.3351, 0.5066, 0.684], ["O", 0.3444, 0.1045, 0.7346], ["Sc", 0.5339, 0.6695, 0.9374], ["Sc", 0.9957, 0.6696, 0.6573], ["Sc", 0.1547, 0.0485, 0.8912], ["O", 0.369, 0.4899, 0.9125], ["Zr", 0.6664, 0.0034, 0.6569], ["Sc", 0.2595, 0.3083, 0.8264], ["Sc", 0.4461, 0.2912, 0.758], ["O", 0.5982, 0.3471, 0.8561], ["O", 0.3145, 0.6212, 0.7345], ["O", 0.9612, 0.9195, 0.912], ["Sc", 0.497, 0.1562, 0.7013], ["O", 0.4506, 0.3368, 0.7995], ["O", 0.1734, 0.1387, 0.6899], ["O", 0.69, 0.8441, 0.9625], ["O", 0.8436, 0.6607, 0.9645], ["O", 0.7909, 0.4359, 0.7921], ["Sc", 0.1852, 0.4894, 0.6549], ["O", 0.5515, 0.0972, 0.9006], ["O", 0.6312, 0.3074, 0.7375], ["O", 0.7598, 0.1526, 0.8588], ["O", 0.0645, 0.2134, 0.919], ["O", 0.478, 0.0002, 0.9616], ["O", 0.4785, 0.7966, 0.9114], ["O", 0.2227, 0.9294, 0.9148], ["Sc", 0.5785, 0.6945, 0.8309], ["O", 0.0195, 0.3973, 0.6853], ["O", 0.7374, 0.6471, 0.842], ["O", 0.5061, 0.4994, 0.7364], ["O", 0.5003, 0.9882, 0.629], ["O", 0.4856, 0.492, 0.9638], ["O", 0.1842, 0.3802, 0.7947], ["Sc", 0.6906, 0.7398, 0.7665], ["O", 0.4966, 0.8441, 0.6801], ["Sc", 0.6905, 0.5174, 0.715], ["Sc", 0.3174, 0.3341, 0.7024], ["Sc", 0.8006, 0.3126, 0.7606], ["O", 0.5065, 0.3401, 0.6883], ["O", 0.0351, 0.778, 0.7985], ["O", 0.6655, 0.6517, 0.6843], ["Sc", 0.8386, 0.0184, 0.7238], ["O", 0.7827, 0.8556, 0.8023], ["O", 0.997, 0.5019, 0.6303], ["Zr", 0.8807, 0.0328, 0.9391], ["Sc", 0.3186, 0.8132, 0.9348], ["O", 0.6385, 0.3763, 0.9126], ["O", 0.814, 0.9827, 0.6811], ["Sc", 0.9446, 0.1989, 0.8799], ["O", 0.7904, 0.0093, 0.9001], ["O", 0.5109, 0.6348, 0.7904], ["O", 0.9725, 0.478, 0.7463], ["Sc", 0.8454, 0.7393, 0.8841], ["Zr", 0.9791, 0.9006, 0.8177], ["Sc", 0.8265, 0.8291, 0.6583], ["Sc", 0.5107, 0.4329, 0.8871], ["O", 0.9851, 0.4887, 0.9633], ["O", 0.921, 0.6502, 0.9105], ["O", 0.3521, 0.2297, 0.9058], ["O", 0.4993, 0.7914, 0.8543], ["O", 0.6767, 0.1647, 0.6831], ["O", 0.8269, 0.6657, 0.6301], ["O", 0.8189, 0.1728, 0.6302], ["Sc", 0.3578, 0.6285, 0.8838], ["O", 0.6586, 0.8382, 0.7339], ["O", 0.1721, 0.8114, 0.9661], ["O", 0.3139, 0.9906, 0.682], ["O", 0.1227, 0.2096, 0.8599], ["O", 0.1602, 0.3348, 0.6289], ["O", 0.0029, 0.0001, 0.7402], ["Sc", 0.3402, 0.5081, 0.7652], ["O", 0.6435, 0.6485, 0.9017], ["O", 0.9933, 0.9854, 0.6294], ["O", 0.8187, 0.5065, 0.6797], ["O", 0.657, 0.3204, 0.9649], ["Sc", 0.6244, 0.4758, 0.6533], ["O", 0.7972, 0.648, 0.7486], ["Sc", 0.0282, 0.82, 0.9394], ["O", 0.1181, 0.102, 0.8031], ["Sc", 0.4982, 0.6864, 0.7044], ["O", 0.8767, 0.1699, 0.7546], ["O", 0.3378, 0.18, 0.9643], ["O", 0.6816, 0.8489, 0.6296], ["Sc", 0.1256, 0.5788, 0.716], ["O", 0.008, 0.9852, 0.9657], ["Sc", 0.706, 0.28, 0.8818], ["Sc", 0.1767, 0.0391, 0.6534], ["O", 0.1659, 0.3553, 0.9659], ["O", 0.1974, 0.6131, 0.9091], ["Sc", 0.6059, 0.9646, 0.8813], ["O", 0.0233, 0.8989, 0.8593], ["O", 0.1635, 0.8374, 0.6296], ["O", 0.3347, 0.1666, 0.6285], ["O", 0.2526, 0.3005, 0.7459], ["Sc", 0.2941, 0.317, 0.9397], ["Sc", 0.8429, 0.3405, 0.6612], ["Sc", 0.3329, 0.8391, 0.6561], ["O", 0.3517, 0.6749, 0.9633], ["Sc", 0.9629, 0.6433, 0.7665], ["O", 0.8458, 0.163, 0.9647], ["Sc", 0.8108, 0.4864, 0.939], ["Sc", 0.6526, 0.448, 0.8199], ["O", 0.3204, 0.6702, 0.629], ["Zr", 0.1442, 0.9544, 0.7172], ["O", 0.1678, 0.6741, 0.6764], ["O", 0.4157, 0.4964, 0.8513], ["O", 0.1049, 0.7599, 0.7324], ["O", 0.9054, 0.348, 0.9037]]}, "definitions": "The barrier for holes is the channel's valence edge less the insulator's, and that for electrons is the insulator's conduction edge less the channel's. By our own rule, the glass's valence edge passes over one filled level for every 20 anions, which in oxides usually puts it 0.2 to 0.7 eV under the highest, and with nitrogen can put it further. Its conduction edge passes over up to as many empty levels that are spread over fewer than ten atoms.", "run_times": ["r²SCAN and HSE06 on the channel's crystal (8 atoms): 8 s on 16 vCPUs (Intel Xeon).", "melt, quench and vibrations of the glass with PET-MAD, 6 runs (102 atoms): 2,577 to 2,705 s each on 4 vCPUs (AMD EPYC).", "r²SCAN relaxation of the glass in the DFT code, 6 runs (102 atoms): 102 to 229 s each on 16 vCPUs (AMD EPYC, Intel Xeon).", "levels of the glass in the DFT code, once with HSE06 and twice with dielectric-dependent PBE0, 6 runs (102 atoms): 208 to 728 s each on 16 vCPUs (AMD EPYC, Intel Xeon).", "melt and quench of the insulator on the channel with PET-MAD, 10 runs (282 atoms): 1,263 to 1,778 s each on 16 vCPUs (AMD EPYC).", "r²SCAN relaxation of the stack in the DFT code, 10 runs (378 atoms): 177 to 737 s each on 16 vCPUs (AMD EPYC, Intel Xeon)."]}